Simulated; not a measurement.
{"material": "A free film of body-centred tetragonal (P4₂/mnm) ZnO with (100) faces, 2 layers of cations thick, at its crystal's own lattice, bare", "series": ["A free film of body-centred tetragonal (P4₂/mnm) ZnO with (100) faces, at its crystal's own lattice, bare. What changes is the thickness.", "A free film of a compound in the phase body-centred tetragonal (P4₂/mnm) with (100) faces, 2 layers of cations thick, at its crystal's own lattice, bare. What changes is the compound."], "method": "Plane-wave PAW DFT in VASP 6.6.1, with static nuclei and a 600 eV cutoff, on a neutral periodic film of Zn4O4 with 14 Å of vacuum and a dipole correction. It was cut from the crystal's r²SCAN+rVV10 structure (indexed on a cell of 5.492, 5.492 and 3.254 Å at 90.0°, 90.0° and 90.0°), with a face of 3.254 × 5.492 Å at 90.0°. Energies are on a 3×3 k-mesh that is shifted off Γ. Levels are on a 6×4 one with Γ, which can miss a band's edge, and so are HSE06's energies, as differences from r²SCAN+rVV10's. One-shot HSE06 is HSE06's energy and levels on r²SCAN+rVV10's orbitals, without self-consistency. There is no vibrational energy, substrate or electrode. The learned potential PET-MAD, with an electrostatic term of ours, relaxed 303 arrangements of a face on 2 cuts of the crystal, with the inside held, and then 32 whole films. With its steps, r²SCAN+rVV10 relaxed 1 structure. No larger cell was searched, and no other phase unless the film fell into it. Every atom was free, with no symmetry. The other functionals' values are single points on that structure and on its crystal's. By our own marks, a film keeps its phase if at most a twentieth of its middle layers' bonds break, as few are new, and as vectors they lie within 0.35 Å of the crystal's on average. A bond that moves by over 1.2 Å counts as broken.", "known_errors": ["r²SCAN+rVV10's bare surface energies, as means over Wulff shapes, against 17 measured on oxides, nearly all by calorimetry on powders: 28% off on average (our mark is 25%), and 7 are too large in size; the changes between them are 79% off (mark 50%), and 37 of 49 go the right way. This missed our marks. The measurements disagree too: monoclinic ZrO2 has 3.45 J/m² by its heat of solution (Radha et al., 2009), and 1.93 by that of adsorbing water (Drazin and Castro, 2015).", "r²SCAN+rVV10's shifts of the outer atoms, against 18 from diffraction on TiO2, Al2O3, MgO and ZnO: 64% off on average (our mark is 40%), and 12 are too large in size; 16 of 18 have the right sign. This missed our marks.", "The crystals' ionisation energies in HSE06, one-shot or self-consistent, against 9 from photoemission on oxides and GaN: 7% off on average (our mark is 10%), and 3 are too large in size; the changes between them are 71% off (mark 50%), and 24 of 27 go the right way. This missed our marks.", "A search with twice the effort, from another seed, found a lower form, by over 0.02 J/m², in 0 of 40 bare films that keep their phase. The largest gain was 0.00 J/m², or 0% of their mean surface energy.", "The records give the forms so found, but a film with no such start may have missed as much.", "In PBEsol, Quantum ESPRESSO's energies for each area differ from VASP's by 1.1% on average, in 82 of our bare films.", "On average over the 27 of our bare ZnO films that had both, one-shot HSE06 differs from self-consistent HSE06 by 0.4% in the energy for each area, +0.32 eV (+5.0%) in the ionisation energy and +0.09 eV (+3.4%) in the gap."], "thickness_at_the_crystal's_density_nm": 0.55, "r²SCAN+rVV10_phase": "Of the 8 bonds that its middle has as cut, it has broken 0, and it has made 0 new. As vectors they lie 0.33 Å from the crystal's. The coordination there is 3.2. So it keeps its phase.", "energies": {"about": "The film's energy over that of its crystal, for the area of its two faces, so it's their mean.", "surface_energy_J_per_m2": {"r²SCAN+rVV10": 0.857, "r²SCAN": 0.712, "PBEsol": 0.618, "LDA": 0.697, "one-shot HSE06": 0.605, "HSE06": 0.608, "spread_as_percent_of_the_main_value": 29}, "the_compound's_usual_phase": "wurtzite (P6₃mc)", "the_film's_energy_over_that_phase's_crystal_meV_per_cation": {"r²SCAN+rVV10": 554.6, "r²SCAN": 462.4, "PBEsol": 406.5, "LDA": 461.7, "one-shot HSE06": 388.4, "HSE06": 388.0}, "its_own_crystal's_part_of_that_meV_per_cation": {"r²SCAN+rVV10": 76.7, "r²SCAN": 65.5, "PBEsol": 61.9, "LDA": 73.0, "one-shot HSE06": 50.7, "HSE06": 48.9}}, "r²SCAN+rVV10_stress": {"about": "The film's stress beyond its crystal's, as the mean of its two faces. It's positive where a face would shrink, and x is along the cell's first axis.", "surface_stress_N_per_m": {"xx": -2.01, "yy": -2.27, "xy": 0.0}}, "levels_eV": {"the_top's_vacuum_over_the_bottom's": {"r²SCAN+rVV10": 0.0, "r²SCAN": 0.0, "PBEsol": 0.0, "LDA": 0.0, "HSE06": 0.0}, "about_the_edges": "Against the vacuum beside each face. The film's own edges are its last filled and first empty levels, wherever in the film they lie. The crystal's edges are those of the bulk, placed by the mean potential at the middle layers' cations, so they leave out surface states and confinement.", "the_film's_own_edges": {"r²SCAN+rVV10": {"top": {"ionisation_energy": 5.49, "electron_affinity": 3.7}, "bottom": {"ionisation_energy": 5.49, "electron_affinity": 3.7}, "gap": 1.79}, "one-shot HSE06": {"top": {"ionisation_energy": 6.62, "electron_affinity": 3.4}, "bottom": {"ionisation_energy": 6.62, "electron_affinity": 3.4}, "gap": 3.22}, "HSE06": {"top": {"ionisation_energy": 6.29, "electron_affinity": 3.19}, "bottom": {"ionisation_energy": 6.29, "electron_affinity": 3.19}, "gap": 3.1}}, "the_crystal's_edges": {"r²SCAN+rVV10": {"top": {"ionisation_energy": 5.77, "electron_affinity": 4.61}, "bottom": {"ionisation_energy": 5.77, "electron_affinity": 4.61}, "gap": 1.16}, "one-shot HSE06": {"top": {"ionisation_energy": 6.86, "electron_affinity": 4.26}, "bottom": {"ionisation_energy": 6.86, "electron_affinity": 4.26}, "gap": 2.6}, "HSE06": {"top": {"ionisation_energy": 6.55, "electron_affinity": 4.02}, "bottom": {"ionisation_energy": 6.55, "electron_affinity": 4.02}, "gap": 2.53}}}, "r²SCAN+rVV10_structure": {"about": "Coordinations are Hoppe's effective ones, with their weighted bond lengths. An anion's charge is Bader's, with its hydrogens'. A face's anions are those down to 1.2 Å under its outer layer of cations.", "space_group_within_0.05_A": "P2/m", "its_cut_leaves_two_like_faces": true, "the_crystal": {"coordination": 4.0, "bond_A": 1.966, "bader_charge_e": 1.27, "anions": ["4 O on 4 cations at 1.97 Å, -1.27 e"]}, "layers_of_cations_from_the_top": {"coordination": [3.2, 3.2], "bond_A": [1.891, 1.891], "bader_charge_e": [1.26, 1.26]}, "spacings_between_them_A": [2.447], "their_changes_from_the_crystal's_percent": [-10.9], "each_face's_anions_and_any_foreign_ones_inside": {"top": ["1 O on 3 cations at 1.87 Å, -1.25 e", "1 O on 4 cations at 1.97 Å, -1.26 e"], "bottom": ["1 O on 3 cations at 1.87 Å, -1.25 e", "1 O on 4 cations at 1.97 Å, -1.26 e"]}, "cell_A": [[3.254, 0.0, 0.0], [0.0, 5.492, 0.0], [0.0, 0.0, 17.1]], "fractional_positions": {"O": "0.4999 0.1765 0.5896; 0.0002 0.6786 0.5624; 0.0001 0.3226 0.4377; 0.5002 0.8247 0.4104", "Zn": "0.5002 0.8422 0.5770; 0.9999 0.3292 0.5661; 0.0002 0.6720 0.4339; 0.5001 0.1589 0.4230"}}, "run_times": ["a crystal's r²SCAN+rVV10 relaxation in VASP, with steps from PET-MAD (8 atoms): 727 s on 16 vCPUs (AMD EPYC).", "a search of the faces with the learned potential PET-MAD, 3 runs (8 atoms): 45 to 75 s each on 16 vCPUs (AMD EPYC).", "a film's r²SCAN+rVV10 relaxation in VASP, with steps from PET-MAD (8 atoms): 219 s on 8 vCPUs (Intel Xeon).", "relaxations with the learned potential PET-MAD (8 atoms): 21 s on 8 vCPUs (AMD EPYC).", "a film's single points in VASP, in r²SCAN+rVV10, r²SCAN, PBEsol and the LDA, with Bader's charges by critic2 (8 atoms): 314 s on 8 vCPUs (Intel Xeon).", "a film's one-shot HSE06 single point in VASP, after one in r²SCAN+rVV10 (8 atoms): 291 s on 8 vCPUs (AMD EPYC).", "a film's HSE06 single point in VASP, after one in r²SCAN+rVV10 (8 atoms): 926 s on 16 vCPUs (Intel Xeon).", "a crystal's single points in VASP, in r²SCAN+rVV10, r²SCAN, PBEsol and the LDA, with Bader's charges by critic2, 2 runs (4 to 8 atoms): 258 to 301 s each on 8 vCPUs (AMD EPYC).", "a crystal's one-shot HSE06 single point in VASP, after one in r²SCAN+rVV10, 2 runs (8 atoms): 255 to 351 s each on 16 vCPUs (AMD EPYC).", "a crystal's HSE06 single point in VASP, after one in r²SCAN+rVV10, 3 runs (4 to 8 atoms): 2,383 to 4,555 s each on 32 vCPUs (AMD EPYC, Intel Xeon).", "a crystal's single points in VASP, in r²SCAN+rVV10, r²SCAN, PBEsol and the LDA, with Bader's charges by critic2 (8 atoms): 472 s on 16 vCPUs (AMD EPYC).", "a crystal's r²SCAN+rVV10 relaxation in VASP, with steps from PET-MAD, 4 runs (2 to 4 atoms): 198 to 322 s each on 8 vCPUs (AMD EPYC).", "a crystal's one-shot HSE06 single point in VASP, after one in r²SCAN+rVV10 (4 atoms): 370 s on 8 vCPUs (AMD EPYC)."]}